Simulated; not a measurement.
{"formula": "BaYFe4O7", "space_group": "C2", "property": "phonon spectrum", "method": {"name": "harmonic phonons by finite displacements in r²SCAN+U", "program": "Our DFT code for the forces and phonopy 4.13 for the interpolation, with our own scripts for the force constants and sums", "known_error": "In our tests of r²SCAN, 11 of 136 crystals with a measured structure had an imaginary mode, and in 7 crystals whose lowest mode was at 20i to 73i cm⁻¹, VASP's lay within 9 cm⁻¹ of it."}, "notes": ["The force constants are from frozen waves at 6 distinct wavevectors, on a superlattice that is at least 12 Å across.", "The LO–TO splitting is from Born charges and ε∞ found by perturbation theory in our DFT code with PBEsol+U, on the crystal as relaxed in PBEsol+U, with a U of 3.5 eV on Fe, so the longitudinal modes and the highest frequency are less sure than the rest.", "The optical frequencies at Γ are without the shift of the longitudinal modes.", "The zone's boundary is listed only where a wave doubles the cell.", "The dispersion's lines are in the reciprocal axes of the conventional cell, and run from Γ up to the wave that doubles the primitive cell. A point with * is interpolated, which is least sure for the lowest branches, and can make a real mode imaginary. At ζ = 0 the longitudinal modes have their shift for that direction.", "A negative frequency is an imaginary one.", "Wavevectors q are in the reciprocal axes of the conventional cell. After ≡ comes the shortest equivalent one.", "The remaining notes are on the crystal's structure and ground state.", "In our tests on oxides, the gap in r²SCAN with a U missed measured ones by 0.5 eV on average, and was about as often too wide as too narrow.", "r²SCAN+U can choose the wrong magnetic order, or give one to a crystal that really has none.", "With a U, an order of the d orbitals can distort a crystal far more than it really does."], "caution": "Some of these results are doubtful; see the notes after them.", "values": {"has_imaginary_modes": true, "most_imaginary_frequency_cm-1": -171, "most_imaginary_at": "q = (1, 0, 0) ≡ (0, 1, 0)", "highest_frequency_cm-1": 657, "optical_frequencies_at_gamma_cm-1": [-117, 18, 79, 84, 103, 107, 113, 121, 139, 160, 162, 190, 201, 205, 223, 237, 256, 256, 293, 293, 298, 309, 372, 391, 407, 409, 430, 446, 454, 505, 515, 530, 535, 567, 569, 640], "highest_longitudinal_frequency_at_gamma_cm-1": 642, "frequencies_at_zone_boundary_cm-1": {"q = (1, 0, 0) ≡ (0, 1, 0)": [-171, 2, 57, 75, 79, 94, 111, 124, 127, 139, 141, 152, 170, 171, 198, 199, 202, 215, 224, 244, 249, 262, 280, 294, 361, 372, 388, 395, 406, 468, 479, 490, 503, 521, 536, 547, 565, 616, 657], "q = (1/2, 1/2, 0)": [-129, 54, 69, 72, 76, 91, 98, 108, 116, 139, 145, 148, 163, 167, 183, 188, 195, 212, 232, 244, 265, 277, 289, 304, 344, 387, 396, 406, 424, 433, 469, 479, 511, 524, 535, 549, 562, 628, 654], "q = (1, 0, 1/2)": [-54, 67, 71, 75, 90, 102, 106, 119, 121, 143, 150, 162, 169, 177, 190, 191, 199, 205, 221, 233, 261, 273, 291, 300, 346, 412, 414, 415, 432, 439, 440, 483, 494, 518, 530, 531, 589, 604, 641], "q = (1/2, 1/2, 1/2)": [36, 50, 65, 70, 84, 89, 110, 117, 125, 133, 151, 157, 162, 175, 185, 198, 206, 218, 235, 240, 265, 280, 292, 315, 336, 356, 403, 408, 443, 446, 460, 485, 508, 520, 528, 551, 565, 607, 635], "q = (0, 0, 1/2)": [52, 72, 77, 79, 87, 102, 105, 116, 123, 152, 156, 168, 177, 182, 186, 198, 199, 204, 220, 224, 253, 276, 290, 305, 353, 382, 386, 429, 446, 456, 462, 489, 498, 509, 525, 553, 576, 589, 638]}, "dispersion_cm-1": {"(ζ, 0, 0)": {"ζ = 0": [-117, 0, 0, 0, 47, 80, 84, 103, 109, 113, 121, 139, 160, 164, 192, 201, 205, 223, 237, 256, 290, 293, 294, 306, 309, 390, 407, 408, 420, 430, 446, 454, 511, 530, 535, 548, 567, 630, 640], "ζ = 1/2*": [-127, 57, 67, 75, 84, 101, 102, 108, 113, 131, 145, 146, 151, 168, 180, 189, 203, 224, 227, 247, 268, 268, 290, 306, 343, 387, 395, 402, 428, 447, 466, 473, 514, 519, 531, 548, 569, 626, 653], "ζ = 1": [-171, 2, 57, 75, 79, 94, 111, 124, 127, 139, 141, 152, 170, 171, 198, 199, 202, 215, 224, 244, 249, 262, 280, 294, 361, 372, 388, 395, 406, 468, 479, 490, 503, 521, 536, 547, 565, 616, 657]}, "(0, ζ, 0)": {"ζ = 0": [-117, 0, 0, 0, 18, 79, 83, 107, 108, 115, 121, 139, 160, 162, 190, 202, 210, 223, 241, 256, 267, 293, 295, 298, 328, 372, 391, 407, 409, 446, 452, 483, 505, 515, 531, 563, 569, 623, 642], "ζ = 1/2*": [-145, -18, 43, 73, 80, 88, 92, 106, 110, 124, 131, 140, 155, 173, 187, 190, 210, 223, 233, 254, 256, 277, 286, 298, 351, 370, 386, 401, 407, 457, 461, 490, 503, 519, 533, 559, 568, 618, 652], "ζ = 1": [-171, 2, 57, 75, 79, 94, 111, 124, 127, 139, 141, 152, 170, 171, 198, 199, 202, 215, 224, 244, 249, 262, 280, 294, 361, 372, 388, 395, 406, 468, 479, 490, 503, 521, 536, 547, 565, 616, 657]}, "(0, 0, ζ)": {"ζ = 0": [-47, 0, 0, 0, 32, 83, 101, 103, 113, 121, 137, 139, 162, 166, 201, 204, 205, 237, 245, 256, 257, 293, 294, 309, 321, 390, 407, 407, 430, 445, 448, 454, 507, 530, 535, 567, 569, 578, 640], "ζ = 1/4*": [20, 37, 51, 71, 83, 95, 107, 113, 118, 126, 136, 145, 164, 173, 180, 193, 218, 222, 237, 240, 265, 283, 300, 314, 342, 361, 399, 419, 435, 442, 454, 476, 506, 523, 531, 557, 574, 588, 638], "ζ = 1/2": [52, 72, 77, 79, 87, 102, 105, 116, 123, 152, 156, 168, 177, 182, 186, 198, 199, 204, 220, 224, 253, 276, 290, 305, 353, 382, 386, 429, 446, 456, 462, 489, 498, 509, 525, 553, 576, 589, 638]}}, "density_of_states": {"bin_width_cm-1": 40, "percent_of_modes": [1, 8, 10, 10, 10, 9, 7, 5, 3, 5, 6, 6, 6, 6, 3, 3, 2], "percent_imaginary": 1.9}, "mean_frequency_cm-1": null, "zero_point_energy_meV_per_atom": null, "vibrational_entropy_J_per_K_mol_atoms": null, "isochoric_heat_capacity_J_per_K_mol_atoms": null}, "structure": {"cell": {"a": 8.54, "b": 9.407, "c": 6.028, "beta": 132.32}, "sites": [["Ba", "2a", 0, 0, 0], ["Y", "2b", 0, 0.2525, 0.5], ["Fe", "4c", 0.0235, 0.6464, 0.7466], ["Fe", "4c", 0.2449, 0.3888, 0.2599], ["O", "2a", 0, 0.5218, 0], ["O", "2b", 0, 0.0151, 0.5], ["O", "2b", 0, 0.4977, 0.5], ["O", "4c", 0.1965, 0.7781, 0.4074], ["O", "4c", 0.2011, 0.2292, 0.0033]], "relaxed_in": "r²SCAN+U (U = 2.5 eV on Fe)", "starting_structure": "a calculated one from the Materials Project"}, "ground_state": {"method": "r²SCAN+U", "program": "our DFT code", "energy_above_hull_meV_per_atom": 48, "magnetic_order": "antiferromagnetic"}, "notes_on_the_results": {"notes": ["There are imaginary modes at 4 of the 6 wavevectors that were calculated. The lowest calculated mode is 171i cm⁻¹ at the zone-boundary point q = (1, 0, 0) ≡ (0, 1, 0). It has 54% of its kinetic energy on Fe and 46% on O. O moves furthest. So the crystal would distort at 0 K, unless zero-point motion prevents it. Heat can make such a structure stable, which harmonic phonons can't show.", "The sums over the modes don't count as values, since they need every mode to be real. With every imaginary mode, which is 1.9% of all, taken as a real one of the same size, the sums over the zone give a mean frequency of 288 cm⁻¹, a zero-point energy of 53.5 meV per atom, and at 298 K an entropy of 25.1 and a heat capacity of 20.6 J/(K·mol of atoms).", "The forces are those of its calculated antiferromagnetic order at 0 K.", "Its d or f orbitals are ordered, and how its modes split depends on which of their states the search found.", "The remaining notes are on the crystal's structure and ground state.", "The crystal's relaxation began in space group I-4 with 13 atoms in the primitive cell, and didn't keep that symmetry.", "The lowest calculated mixture of competing phases rests on the fitted energy of Fe, with which that metal's compounds are usually off by 0.1 eV for each of its atoms, and seldom by over 0.3. Alloys and other metal-rich compounds of Fe are left out in r²SCAN+U, and one of them might lower the mixture."]}, "run_times": {"this_property": ["Our DFT code, r²SCAN+U single point, 188 runs (spin-polarised): from 50 s (26 atoms, 64 k-points) to 3.7 min (52 atoms, 32 k-points) on 16 vCPUs, summing to 5.6 h.", "Our DFT code, PBEsol+U single point, 2 runs (26 atoms, 30 k-points, spin-polarised): 33 to 60 s each on 4 vCPUs (AMD EPYC).", "Our DFT code, PBEsol+U single point (26 atoms, 108 k-points, spin-polarised): 43 s on 16 vCPUs (AMD EPYC).", "Our DFT code, PBEsol+U search for the lowest filling of the orbitals (26 atoms, 8 k-points, spin-polarised, light settings): 2.4 min on 4 vCPUs (AMD EPYC).", "Our DFT code, PBEsol+U relaxation (26 atoms, 30 k-points, spin-polarised, 8 steps): 28 s on 16 vCPUs (AMD EPYC).", "Our DFT code, PBEsol+U single point with band energies, 2 runs (26 atoms, 108 k-points, spin-polarised): 43 s (bands at 24 k-points) and 69 s (bands at 77 k-points) on 16 vCPUs (AMD EPYC).", "Our DFT code, PBEsol+U DFPT permittivity and Born charges with their ground state (26 atoms, 72 k-points, further k-points of its own for the field's response, spin-polarised): 3.9 min on 16 vCPUs (AMD EPYC).", "phonopy, phonon spectrum and thermal properties from given force constants (13 atoms): 7 s on 4 vCPUs (AMD EPYC).", "phonopy, phonon density of states from given force constants (13 atoms): 4 s on 4 vCPUs (AMD EPYC).", "phonopy, phonon dispersion from given force constants (13 atoms): 1 s on 4 vCPUs (AMD EPYC).", "Together these used 92 vCPU-hours."]}}